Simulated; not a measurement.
{"film": "amorphous In–Ga–Zn oxide (In:Ga:Zn = 2:1:2)", "defect": "one added H", "method": "Plane-wave PAW DFT in VASP 6.6.1, with the potentials In_d, Ga_d_GW, Zn, O and H, at 450 eV, in a periodic amorphous cell of about 72 metal atoms, made self-consistent at the one k-point (¼, ¼, ¼). Each run begins with a rough one in PBEsol, which in a charged cell gives a BRMIX warning, as it starts from neutral atoms. Every run is a single point at a structure that r²SCAN relaxed in our DFT code, in a cell that a learned potential had quenched. A defect's structure is a minimum from a search about one site. It needn't be the lowest there, nor its charge the stable one. The cell has one defect for about 100 O, and a uniform background cancels any charge. Its O are matched to the perfect film's by the least movement, which also names any vacant site, and a distance from the defect is from the nearest of that site and its H. r²SCAN and LAK are meta-GGAs, and HSE06 is a screened hybrid. A hyperfine coupling, as ESR or ENDOR sees it, is between the cell's one unpaired electron and a nucleus, with the atoms at rest, scalar relativity and no spin–orbit coupling. It has an isotropic (Fermi contact) part and a dipolar one, and its principal values include both. The core's polarisation is included for O, and left out for the metals. The nuclear g-factors are 5.586 for ¹H, −0.758 for ¹⁷O, 1.231 for ¹¹⁵In, 1.344 for ⁶⁹Ga and 0.350 for ⁶⁷Zn, from PySCF's table. An atom's spin is that within its own sphere, so the atoms' spins add up to less than one, and H's small sphere holds only about 37% of a neutral H atom's. The spread is the share of the atoms over which the spin lies, by the participation ratio of their spins' sizes. The pattern's standard deviation is that in field of all the ESR lines together, resolved splittings included, from the couplings of all the cell's In, Ga and H, taken as those isotopes, over all directions, at a g of 2 and in a much greater field. It isn't one line's width, and where one nucleus gives most of it, ESR may see separate lines. In, Ga and Zn count as bonded to O within 2.65, 2.35 and 2.5 Å, and to H within 2.45, 2.2 and 2.25, and H to O within 1.3.", "film's_making": "The film is modelled by 7 cubic, periodic and stoichiometric cells of 161 atoms, with no surface and no hydrogen of their own. A learned potential cooled each from a melt, at 10 K/ps from 1,900 to 700 K, at no pressure. 1 more of this film's cells was dropped for beginning to crystallise. r²SCAN relaxed the cells to zero pressure, though a cube keeps a shear stress of about 1 GPa, and aged them: it put a vacancy (neutral, and +2) or a proton at each O, or a hydride beside each metal atom, relaxed, undid that and relaxed again, and kept any form that was over 0.04 eV lower with no O–O or metal–metal bond. A wider search can still find lower ones. A sputtered or ALD film isn't made so, and its structure may differ.", "known_errors": "Such a form is almost never the stable one, and many sites have none. Of about 2,100, 99% lay over the mean of the two neighbouring charges in HSE06, and a neutral H atom by 1.7 to 3.2 eV. In eight small radicals in r²SCAN, each element's largest principal values were on average within 3% of those of PySCF with all electrons. In another, whose spin lies in a p orbital of O, r²SCAN's isotropic part there was 50% too large, and HSE06's 4%. At a Zn with spin in its d shell, the core's term that is left out can exceed the isotropic coupling. In six defects' cells in r²SCAN, four k-points moved the largest isotropic coupling by at most 3%, though in three the gap closed, so a larger cell, which wasn't tried, might not hold the electron so. LAK's and HSE06's values are at r²SCAN's structure, and would differ at their own. No second code has repeated a film.", "lab_check": "Against the largest principal values at ten nuclei, of interstitial Zn in ZnSe, H in CaF₂, muonium in MgO and the radicals ZnH, GaO and InO, HSE06's median miss was 5%, with eight within 30%, which passes our bars of 15% and three quarters. r²SCAN's was 5%, and LAK's 6%. But the only Ga and In among them, in GaO and InO, were 46 and 68% too small in HSE06, 30 and 44% in r²SCAN, and 10 and 12% in LAK. We found no measured coupling of a vacancy, or in a film.", "series": "Hyperfine couplings: added H atoms in amorphous In–Ga–Zn oxide (In:Ga:Zn = 2:1:2)", "cell": {"name": "cell 7, site 159", "atoms_with_no_defect": "In28 Ga14 Zn28 O91", "side_Å": 12.69, "film's_density_g/cm³": 6.03}, "charge": "0", "hydrogen_is": "H on metal", "about_this_form": ["This form is a minimum in r²SCAN, but not in HSE06. Relaxing it in HSE06 in our DFT code led to another structure, with a move of 1.4 Å and a formation energy about 1.9 eV lower, whose highest electron lies in the conduction band. All values here, HSE06's included, are at r²SCAN's structure."], "electrons": "one fewer than O²⁻, OH⁻, H⁻ and H₂ need, as with a neutral H atom or a hole on O", "spin's_spread": {"r²SCAN": 0.034, "LAK": 0.035, "HSE06": 0.029}, "atom_with_the_most_spin_in_its_sphere": {"r²SCAN": "H 161", "LAK": "H 161", "HSE06": "H 161"}, "nuclei,_which_are_any_H_and_the_atoms_with_the_most_spin_or_contact_density": [{"nucleus": "¹H of atom 161", "neighbours_(and_how_many_O_each_metal_has)": "Zn at 1.70 Å (4 O); nearest O at 2.32 and 2.50 Å", "spin_in_s,_p_and_d": {"r²SCAN": "0.255 0.001 0.000", "LAK": "0.255 0.001 0.000", "HSE06": "0.280 0.000 0.000"}, "isotropic_coupling_MHz": {"r²SCAN": 983, "LAK": 976, "HSE06": 1060}, "principal_values_MHz": {"r²SCAN": [982, 983, 985], "LAK": [974, 975, 978], "HSE06": [1059, 1060, 1062]}}, {"nucleus": "⁶⁷Zn of atom 69", "neighbours": "O at 1.94, 1.94, 1.99 and 2.27 Å; H at 1.70 Å; nearest metal In at 3.02 Å", "from_the_defect_Å": 1.7, "in_the_perfect_film": "O at 1.90, 1.94, 1.95 and 2.17 Å; nearest metal In at 2.99 Å", "moved_from_there_Å": 0.1, "spin_in_s,_p_and_d": {"r²SCAN": "-0.001 0.013 0.085", "LAK": "-0.002 0.010 0.091", "HSE06": "0.002 0.018 0.073"}, "isotropic_coupling_MHz": {"r²SCAN": -7.7, "LAK": -11.8, "HSE06": 1.1}, "principal_values_MHz": {"r²SCAN": [-14.3, 16.3, -25.0], "LAK": [13.4, -18.7, -30.2], "HSE06": [-6.5, -15.2, 25.0]}}, {"nucleus": "¹⁷O of atom 159", "neighbours_(and_how_many_O_each_metal_has)": "Ga at 1.85 Å (4 O), Zn at 1.94 Å (4 O), In at 2.31 Å (7 O), In at 2.48 Å (6 O)", "from_the_defect_Å": 2.56, "in_the_perfect_film": "Ga at 1.85 Å (4 O), Zn at 1.90 Å (4 O), In at 2.27 Å (6 O), In at 2.56 Å (6 O)", "moved_from_there_Å": 0.11, "spin_in_s,_p_and_d": {"r²SCAN": "0.004 0.092 0.000", "LAK": "0.004 0.095 0.000", "HSE06": "0.004 0.087 0.000"}, "isotropic_coupling_MHz": {"r²SCAN": -33.7, "HSE06": -30.2}, "principal_values_MHz": {"r²SCAN": [-15.8, -16.0, -69.3], "LAK": [-20.9, -21.2, -72.8], "HSE06": [-13.2, -13.3, -64.0]}}, {"nucleus": "¹⁷O of atom 140", "neighbours_(and_how_many_O_each_metal_has)": "Ga at 1.87 Å (4 O), Zn at 1.99 Å (4 O), In at 2.16 Å (6 O)", "from_the_defect_Å": 2.61, "in_the_perfect_film": "Ga at 1.84 Å (4 O), Zn at 1.94 Å (4 O), In at 2.14 Å (6 O)", "moved_from_there_Å": 0.47, "spin_in_s,_p_and_d": {"r²SCAN": "0.004 0.073 0.000", "LAK": "0.004 0.075 0.000", "HSE06": "0.004 0.070 0.000"}, "isotropic_coupling_MHz": {"r²SCAN": -29.8, "LAK": -33.0, "HSE06": -27.1}, "principal_values_MHz": {"r²SCAN": [-15.6, -15.7, -58.2], "LAK": [-19.3, -19.5, -60.2], "HSE06": [-13.4, -13.5, -54.6]}}, {"nucleus": "⁶⁹Ga of atom 34", "neighbours": "O at 1.85, 1.85, 1.86 and 1.92 Å; nearest metal Zn at 3.03 Å", "from_the_defect_Å": 2.94, "in_the_perfect_film": "O at 1.85, 1.85, 1.87 and 1.92 Å; nearest metal Zn at 3.05 Å", "moved_from_there_Å": 0.05, "spin_in_s,_p_and_d": {"r²SCAN": "-0.001 -0.002 0.000", "LAK": "-0.001 -0.002 0.000", "HSE06": "-0.001 -0.002 0.000"}, "isotropic_coupling_MHz": {"r²SCAN": -16.3, "LAK": -21.4, "HSE06": -17.0}, "principal_values_MHz": {"r²SCAN": [-15.4, -16.4, -16.9], "LAK": [-20.4, -21.4, -22.3], "HSE06": [-16.3, -17.1, -17.5]}}, {"nucleus": "¹¹⁵In of atom 9", "neighbours": "O at 1.99, 2.02, 2.10 and 2.10 Å; nearest metal Zn at 3.17 Å", "from_the_defect_Å": 3.18, "in_the_perfect_film": "O at 1.99, 2.01, 2.10 and 2.10 Å; nearest metal Zn at 3.15 Å", "moved_from_there_Å": 0.05, "spin_in_s,_p_and_d": {"r²SCAN": "-0.001 -0.001 0.000", "LAK": "-0.001 -0.001 0.000", "HSE06": "-0.001 -0.001 0.000"}, "isotropic_coupling_MHz": {"r²SCAN": -20.1, "LAK": -26.0, "HSE06": -20.4}, "principal_values_MHz": {"r²SCAN": [-19.1, -20.0, -21.2], "LAK": [-25.0, -25.9, -27.3], "HSE06": [-19.7, -20.2, -21.2]}}, {"nucleus": "¹¹⁵In of atom 0", "neighbours": "O at 2.08, 2.09, 2.11, 2.28 and 2.31 Å; nearest metal Ga at 3.06 Å", "from_the_defect_Å": 3.32, "in_the_perfect_film": "O at 2.08, 2.08, 2.13, 2.27 and 2.27 Å; nearest metal Ga at 3.04 Å", "moved_from_there_Å": 0.04, "spin_in_s,_p_and_d": {"r²SCAN": "-0.001 -0.001 0.000", "LAK": "-0.001 -0.001 0.000", "HSE06": "-0.001 -0.001 0.000"}, "isotropic_coupling_MHz": {"r²SCAN": -16.8, "LAK": -22.5, "HSE06": -17.1}, "principal_values_MHz": {"r²SCAN": [-16.6, -16.8, -17.2], "LAK": [-22.0, -22.1, -23.3], "HSE06": [-16.9, -17.1, -17.3]}}, {"nucleus": "¹¹⁵In of atom 13", "neighbours": "O at 2.07, 2.15, 2.21, 2.23, 2.23 and 2.25 Å; nearest metal Zn at 3.02 Å", "from_the_defect_Å": 4.19, "in_the_perfect_film": "O at 2.07, 2.17, 2.20, 2.20, 2.22 and 2.30 Å; nearest metal Zn at 2.99 Å", "moved_from_there_Å": 0.04, "spin_in_s,_p_and_d": {"r²SCAN": "-0.001 0.001 0.001", "LAK": "-0.001 0.001 0.001", "HSE06": "-0.001 0.000 0.000"}, "isotropic_coupling_MHz": {"r²SCAN": -30.4, "LAK": -29.1, "HSE06": -26.8}, "principal_values_MHz": {"r²SCAN": [-28.3, -31.1, -31.7], "LAK": [-27.0, -29.9, -30.3], "HSE06": [-25.1, -27.4, -27.8]}}], "ESR_pattern's_standard_deviation_mT": {"whole": {"r²SCAN": 18.3, "LAK": 18.3, "HSE06": 19.5}, "without_the_nucleus_that_adds_most": {"r²SCAN": 5.0, "LAK": 5.6, "HSE06": 4.7}}, "run_times": ["r²SCAN single point with spin, and hyperfine couplings, in VASP (162 atoms): 1,892 s on 16 vCPUs (AMD EPYC).", "LAK single point with spin, and hyperfine couplings, in VASP (162 atoms): 2,101 s on 16 vCPUs (AMD EPYC).", "HSE06 single point with spin, and hyperfine couplings, in VASP (162 atoms): 2,197 s on 32 vCPUs (Intel Xeon)."]}